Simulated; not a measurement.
{"formula": "Lu", "space_group": "P6_3/mmc", "property": "the elastic constants, and the bulk, shear and Young's moduli", "method": {"name": "small strains, starting from the crystal as relaxed in PBEsol", "program": "our DFT code", "run_in": "PBEsol", "as_run": ["Our DFT code strained the relaxed crystal, in PBEsol."], "in_general": "The cell is strained slightly along each independent direction, its atoms are relaxed, and the elastic constants are read from the stresses, in the ground state's own method and magnetic order. The moduli are Hill's means for a dense polycrystal at 0 K. They say how a perfect crystal gives at first, and nothing of when it yields or breaks. Our DFT code, VASP or ABINIT gives the forces and stresses, and our own scripts fit the constants to them. Outside our DFT code they also relax the atoms, and they correct VASP's stress for its cutoff."}, "notes": ["Our DFT code strained the relaxed crystal, in PBEsol."], "structure": {"cell": {"a": 3.445, "c": 5.347}, "sites": [["Lu", "2c", "1/3", "2/3", 0.25]], "relaxed_in": "PBEsol", "starting_structure": "a measured one from the Crystallography Open Database"}, "values": {"bulk_modulus_in_GPa": 51, "shear_modulus_in_GPa": 36, "Young's_modulus_in_GPa": 87}, "notes_on_the_results": {"notes": ["Elastic constants in GPa (atoms relaxed under strains of about 2%, x along a and y in the plane of a and b): C₁₁ = 99.6, C₁₂ = 29.5, C₁₃ = 23.6, C₃₃ = 103, C₄₄ = 34.3.", "A polycrystal, by Hill's mean: bulk modulus 50.6 GPa, shear modulus 35.7 GPa, Young's modulus 86.7 GPa, Poisson's ratio 0.21."]}, "run_times": {"this_calculation": ["Our DFT code, PBEsol relaxation in a fixed cell for the elastic constants, 2 runs (2 atoms, 8,640 k-points, 1 step): 7 to 9 s each on 4 vCPUs (AMD EPYC).", "Our DFT code, PBEsol relaxation in a fixed cell for the elastic constants, 2 runs (2 atoms, 8,640 k-points, 3 steps): 44 s each on 16 vCPUs (AMD EPYC).", "Together these used 25 vCPU-minutes."]}}